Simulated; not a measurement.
{"formula": "Cr4Al13Ge4", "space_group": "F-43m", "property": "electric field gradients and quadrupole couplings", "method": {"name": "r²SCAN", "program": "dft", "known_error": "In our tests on 74 crystals, none a known magnet or with a U, 83 quadrupole couplings lay typically 10% from the measured ones, but small ones can be far off, and in four salts with nearly degenerate d orbitals Fe's Mössbauer splittings were mostly 1.6 to 3 times too large."}, "notes": ["The gradients are for atoms at rest. Vzz is the tensor's principal value of largest size. A coupling is the size of eQVzz/h, for the isotope's tabulated quadrupole moment Q (Stone, IAEA, INDC(NDS)-0833, 2021). A site's number counts its element's sites in the structure's order.", "The gradients are those of the magnetic state, whose order, uneven filling of the orbitals or slight distortion can give a site a gradient or an asymmetry that the structure's symmetry forbids. Where it makes a site's atoms differ, the largest is given. An NQR line leaves out the hyperfine field of that order, which would split it.", "The remaining notes are on the crystal's structure and ground state.", "r²SCAN puts the magnetic metals Cr, Fe and Co too low in energy beside many of their compounds, so one that has been made can seem unstable, most of all where that element is among its competing phases.", "r²SCAN can give a metal moments that are too large, or that the real one lacks, and can choose the wrong order."], "caution": "Some of these results are doubtful; see the notes after them.", "values": {"sites": {"Cr": {"Vzz_1e21_V_per_m2": -2.11, "asymmetry": 0.0, "isotope": "53Cr", "quadrupole_coupling_size_MHz": 7.65, "highest_NQR_line_MHz": 3.83}, "Al1": {"Vzz_1e21_V_per_m2": 0.0}, "Al2": {"Vzz_1e21_V_per_m2": -5.13, "asymmetry": 0.16, "Vzz_axis": "along ⟨110⟩ (towards a neighbouring Cr)", "isotope": "27Al", "quadrupole_coupling_size_MHz": 18.2, "highest_NQR_line_MHz": 5.43}, "Al3": {"Vzz_1e21_V_per_m2": 1.66, "asymmetry": 0.15, "Vzz_axis": "along ⟨110⟩", "isotope": "27Al", "quadrupole_coupling_size_MHz": 5.9, "highest_NQR_line_MHz": 1.76}, "Ge": {"Vzz_1e21_V_per_m2": -17.7, "asymmetry": 0.0, "isotope": "73Ge", "quadrupole_coupling_size_MHz": 83.8, "highest_NQR_line_MHz": 14.0}}}, "structure": {"cell": {"a": 10.975}, "sites": [["Cr", "16e", 0.3433, 0.3433, 0.3433], ["Al", "4a", 0, 0, 0], ["Al", "24f", 0.3139, 0, 0], ["Al", "24g", 0.5606, 0.25, 0.25], ["Ge", "16e", 0.1255, 0.1255, 0.1255]], "relaxed_in": "r²SCAN", "starting_structure": "a guess, made by putting other elements into another crystal's structure, and relaxing or resizing it with learned potentials"}, "ground_state": {"method": "r²SCAN", "program": "dft", "energy_above_hull_meV_per_atom": 103, "magnetic_order": "ferromagnetic"}, "notes_on_the_results": {"notes": ["By Löwdin's projections, Al2's p orbital along the axis of Vzz holds 0.82 electrons, and the two across it 0.59 each on average; Al3's p orbital along the axis of Vzz holds 0.63 electrons, and the two across it 0.71 each on average. These counts move charge from anions to cations, so they compare only between sites with like neighbours, and to about 0.03 electron. In our tests such counts followed large changes of a gradient, but not always those of about 10%.", "At Cr and Ge, a coarser mesh of k-points may change the gradient by up to a quarter, or by 0.04 × 10²¹ V/m² where it is small."]}, "run_times": {"this_property": ["r²SCAN single point with electric field gradients, 2 runs (21 atoms, spin-polarised): 25 s (7×7×7 k-mesh) and 40 s (8×8×8 k-mesh) on 16 vCPUs (AMD EPYC).", "r²SCAN single point (21 atoms, 8×8×8 k-mesh, spin-polarised): 35 s on 16 vCPUs (AMD EPYC).", "Together these used 27 vCPU-minutes."]}}